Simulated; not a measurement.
{"formula": "Ta4NbRu", "space_group": "P4/mmm", "property": "optical response and colour of a metal", "method": {"name": "r²SCAN", "program": "dft", "known_error": "In our tests on 21 metals, its reflectance near 633 nm missed the measured one by 4 percentage points in the median, but by 19 to 28 in copper, TiN and AuAl₂, and in an earlier test by 38 in VN."}, "notes": ["The spectrum is that of independent particles, without local fields or spin–orbit coupling. The free electrons' damping isn't calculated, but taken as 0.1 eV. The transitions between bands are smeared by 0.1 eV, and their lifetimes, which would smooth peaks and dips, are left out.", "A reflectance is a flat surface's at normal incidence, and the colour is that of its mirror reflection in daylight. They and ε are means over polarisations. The film is free-standing and has that mean ε, and the sunlight is AM1.5G. The sphere is far smaller than the wavelength, and a value for a range is a mean over photon energy.", "The lowest plasmon is taken as the first energy at which ε₁ rises through zero with an ε₂ under 2, or under 5 if that zero is sharp. The strongest peak of energy loss can lie far higher. Over 8 eV ε₁ often grazes zero, so the plasmon can be many eV wide, and another zero could have counted. Its energy hasn't been tested against measurement."], "values": {"unscreened_plasma_energy_of_free_electrons_eV": 6.02, "least_unscreened_plasma_energy_over_polarisations_eV": 4.1, "polarisation_of_plasmon_and_onset": "across c", "lowest_plasmon_eV": 22.44, "interband_onset_eV": null, "reflectance_percent": {"450 nm": 53, "550 nm": 58, "633 nm": 62, "650 nm": 62}, "permittivity_at_633_nm": {"ε1": -5.4, "ε2": 26}, "interband_ε2": {"0.5 eV": 70, "0.75 eV": 53, "1 eV": 43, "1.25 eV": 35, "1.5 eV": 31, "2 eV": 25, "3 eV": 18, "5 eV": 16}, "plasmonic_quality_−ε1/ε2_at_633_nm": 0.21, "colour_CIELAB": {"L*": 81, "a*": 1, "b*": 5, "C*": 5}, "sunlight_absorbed_by_an_opaque_piece_percent": 35, "daylight_through_a_10_nm_film_percent": 19, "width_of_hyperbolic_range_eV": 0.0, "absorption_of_a_small_sphere_in_water_um2_per_um3": {"400 to 700 nm": 13, "700 to 1350 nm": 3.9}, "mean_interband_ε2_from_800_to_2500_nm": 45}, "structure": {"cell": {"a": 3.22, "c": 9.928}, "sites": [["Ta", "2g", 0, 0, 0.3415], ["Ta", "2h", 0.5, 0.5, 0.1687], ["Nb", "1a", 0, 0, 0], ["Ru", "1d", 0.5, 0.5, 0.5]], "relaxed_in": "r²SCAN", "starting_structure": "a calculated one from the Alexandria database"}, "ground_state": {"method": "r²SCAN", "program": "dft", "energy_above_hull_meV_per_atom": 26, "magnetic_order": "none"}, "notes_on_the_results": {"notes": ["The free electrons' plasma energy is 6.02 eV (6.8 across c and 4.1 along c). The plasmon is given for light polarised across c, where the crystal conducts best. That polarisation's ε₁ first rises through zero at 4.67 eV, but with an ε₂ of 12 that is too damped to count as a plasmon. The lowest zero that is sharp, or has little loss, is the plasmon at 22.44 eV.", "For light polarised across c, the ε₂ of the transitions between bands is already over 1 at 0.3 eV, the lowest energy that is looked at, so no onset is given. A clear window, in which it stays under 1 just above the plasmon, is looked for only where the plasmon lies under 5 eV.", "At 633 nm, depending on the polarisation, it reflects 61% across c and 63% along c, a contrast of 2 points.", "The absorption of a small sphere of it in water has no strong, clear peak between 0.5 and 5 eV, but rises to 32 μm² per μm³ by 5 eV. The sphere's plasmon needs ε₁ near −3.5 and a small ε₂.", "From 2.69 eV to 4.66 eV, ε₁ is negative for one polarisation and positive for another, and that is the widest of several such stretches. But to count as hyperbolic it has to be larger in size than ε₂ in both, and no such range is 0.05 eV wide. Within that stretch it comes nearest at 3.08 eV, where ε is −2.5 + 17i across c and 2.8 + 17i along c.", "The remaining notes are on the crystal's structure and ground state.", "The crystal lies 26 meV per atom above another structure of this formula, one built by analogy with a form of Ta₄NbRh, in space group Cmmm."]}, "run_times": {"this_property": ["r²SCAN single point with independent-particle optics (6 atoms, 588 k-points, 147-point k-mesh for the optics, 104 bands, k·p interpolation between the k-points): 43 s on 4 vCPUs (Intel Xeon)."]}}